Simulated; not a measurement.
{"formula": "NaAg5Br8", "space_group": "I-4", "property": "electric field gradients and quadrupole couplings", "method": {"name": "r²SCAN+rVV10", "program": "dft", "known_error": "In our tests on 74 crystals, 83 quadrupole couplings of various elements lay typically 10% from the measured ones, and within 25% four times in five, though small ones can be far off."}, "notes": ["The gradients are for atoms at rest. Vzz is the tensor's principal value of largest size. A coupling is the size of eQVzz/h, for the isotope's tabulated quadrupole moment Q (Stone, IAEA, INDC(NDS)-0833, 2021). A site's number counts its element's sites in the structure's order."], "caution": "Some of these results are doubtful; see the notes after them.", "structure": {"cell": {"a": 9.18, "c": 8.271}, "sites": [["Na", "2a", 0, 0, 0], ["Ag", "2c", 0, 0.5, 0.25], ["Ag", "8g", 0.2535, 0.213, 0.3754], ["Br", "8g", 0.0379, 0.7817, 0.3494], ["Br", "8g", 0.0452, 0.712, 0.9001]], "relaxed_in": "r²SCAN+rVV10", "starting_structure": "a calculated one from the Alexandria database"}, "values": {"sites": {"Na": {"Vzz_1e21_V_per_m2": 1.06, "asymmetry": 0.0, "isotope": "23Na", "quadrupole_coupling_size_MHz": 2.68, "highest_NQR_line_MHz": 1.34}, "Ag1": {"Vzz_1e21_V_per_m2": 5.66, "asymmetry": 0.0}, "Ag2": {"Vzz_1e21_V_per_m2": 1.7, "asymmetry": 0.36}, "Br1": {"Vzz_1e21_V_per_m2": 18.8, "asymmetry": 0.49, "Vzz_axis": "at right angles to c (towards a neighbouring Ag)", "isotope": "79Br", "quadrupole_coupling_size_MHz": 140, "highest_NQR_line_MHz": 72.9}, "Br2": {"Vzz_1e21_V_per_m2": 24.3, "asymmetry": 0.83, "Vzz_axis": "at right angles to c (towards a neighbouring Ag)", "isotope": "79Br", "quadrupole_coupling_size_MHz": 181, "highest_NQR_line_MHz": 101}}}, "ground_state": {"method": "r²SCAN+rVV10", "program": "dft", "energy_above_hull_meV_per_atom": 30, "magnetic_order": "none"}, "notes_on_the_results": {"notes": ["By Löwdin's projections, Br1's p orbital along the axis of Vzz holds 1.73 electrons, and the two across it 1.87 each on average; Br2's p orbital along the axis of Vzz holds 1.72 electrons, and the two across it 1.90 each on average. These counts move charge from anions to cations, so they compare only between sites with like neighbours, and to about 0.03 electron. In our tests an imbalance of under 0.2 electron followed the gradient poorly.", "At Na, Ag1 and Ag2, a coarser mesh of k-points may change the gradient by up to a quarter, or by 0.04 × 10²¹ V/m² where it is small.", "Where the asymmetry is near 1, Vzz's sign and axis say little.", "The remaining notes are on the crystal's structure and ground state.", "The crystal's relaxation moved far from the starting structure.", "The ground state's Fermi level lies about 0.2 eV below a gap of about 2.2 eV, with 2 holes between them for every 14 atoms.", "By the formula's charges, there are holes on its Ag or its anions, which r²SCAN+rVV10 may spread too far. So the real crystal may have moments or a gap, as most other salts with such holes do in our calculations."]}, "run_times": {"this_property": ["r²SCAN+rVV10 single point with electric field gradients, 2 runs (14 atoms): 16 s (256 k-points) and 25 s (576 k-points) on 16 vCPUs (Intel Xeon).", "r²SCAN+rVV10 single point (14 atoms, 256 k-points): 25 s on 16 vCPUs (Intel Xeon).", "Together these used 18 vCPU-minutes."]}}